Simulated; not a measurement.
{"formula": "NaSr2PuTe4", "space_group": "P2/m", "property": "altermagnetism and spin splitting", "method": {"name": "r²SCAN+rVV10", "program": "dft", "known_error": "Its classing of a given order agreed with a second analysis for all 137 antiferromagnets in our tests, so it is as sure as the calculated order and structure."}, "notes": ["The values leave out spin–orbit coupling.", "The remaining notes are on the crystal's structure and ground state.", "A partly filled 5f shell has several states in r²SCAN, and a calculation can end in one that is up to 0.1 eV per atom above the lowest, with another gap and another ranking of the magnetic orders.", "The moments on plutonium are the spins alone, without the orbital moment, which opposes the spin and is usually as large or larger. The real moments on plutonium, and their order, may be quite different, or they may vanish. With five 5f electrons plutonium's real moment is about 1 μB at most, and with six it is zero, so a larger spin here doesn't mean a larger real moment.", "With moments on an open 5f shell, the gap in r²SCAN+rVV10 was typically one to two thirds of HSE06's in our tests, both without spin–orbit coupling, which may narrow them.", "r²SCAN+rVV10 can choose the wrong magnetic order, or give one to a crystal that really has none."], "structure": {"cell": {"a": 7.915, "b": 4.641, "c": 7.957, "beta": 109.08}, "sites": [["Na", "1a", 0, 0, 0], ["Sr", "1e", 0.5, 0.5, 0], ["Sr", "1g", 0.5, 0, 0.5], ["Pu", "1f", 0, 0.5, 0.5], ["Te", "2m", 0.2342, 0, 0.7413], ["Te", "2n", 0.2389, 0.5, 0.2536]], "relaxed_in": "r²SCAN+rVV10", "starting_structure": "a calculated one from the Alexandria database"}, "values": {"is_altermagnet": false, "largest_spin_moment_within_a_sphere_μB": 4.98}, "ground_state": {"method": "r²SCAN+rVV10", "program": "dft", "energy_above_hull_meV_per_atom": 34, "magnetic_order": "antiferromagnetic"}, "notes_on_the_results": {"notes": ["In the calculated order, spins are opposed in all of the Pu–Pu pairs at 4.64 Å. The real crystal's pattern can be another.", "It isn't an altermagnet, since a translation takes one spin's atoms to the other's, which makes the two spins' bands the same at every k-point. None of the orders that were searched is one."]}}